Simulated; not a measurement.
{"material": "amorphous SiO₂/largely crystalline HfO₂ with an oxide layer of 50% Bi and 50% Zr", "family": "dipole layers between amorphous silica and largely crystalline hafnia", "design": {"dopant": "Bi", "codopant": "Zr", "share": 50}, "added_cations_1e14_per_cm2": {"Bi": 3.63, "Zr": 3.63}, "method": "Learned potentials made this structure. NEP89 quenched the two films, and PET-MAD relaxed them, and then, with every mass set to 25 u, melted the middle of the stack at 5000 K, held it at 3200 K for 4.5 ps, cooled it to 1400 K in 9 ps and then to 100 K, and relaxed it. r²SCAN at 500 eV (PAW, Γ point, dipole correction) then relaxed it for up to 12 steps, towards 0.12 eV/Å. Atoms tagged 0 stayed where the potentials put them, and those tagged 2 moved as one body. The undoped stacks' and crystalline oxides' values were calculated beforehand in the DFT code, with the same PAW files. A threshold shift is the vacuum step of a blank, which is the same stack with a layer of HfO₂, less this stack's.", "check_against_measurements": "This method missed its check: for six elements, differences between mean shifts were 0.32 V off, where 0.25 was allowed and predicting no change gives 0.44. That supports a large change's direction, and not its size. The other quantities are unchecked. No measured shift was compared for Bi. No measured shift was compared for Zr.", "limits": "There is no silicon channel, gate metal or fixed charge, and the layer was put at the interface by hand. The potentials have no explicit long-range electrostatics. PET-MAD's energies favour large dipoles more than r²SCAN's do, so it probably exaggerates differences between layers. The slab's free faces can set its gap. The melt's height is fixed by an assumed volume for each oxide, which the added thickness mostly repeats.", "note": "This is one small glass. Its step scatters from glass to glass by 0.6 to 1.2 V, depending on the layer, so only the mean of many is a prediction. A state's shares are as the DFT code divides it among the atoms, and another division would give other shares.", "zero_of_the_shifts": "The blank only adds HfO₂ to HfO₂, which should shift nothing, yet its vacuum step lies 0.26 ± 0.05 V from that of the stack with no layer, for an unknown cause. So the zero of these shifts is unsure by about that much, and those from the blank were mostly more negative than the measured ones.", "threshold_shift_of_all_cells_V": {"mean": -0.333, "standard_error": 0.068, "cells": 127, "mean_from_the_stack_with_no_layer": -0.069}, "r2SCAN": {"vacuum_step_hafnia_less_silica_eV": -0.657, "slab_gap_eV": 3.857, "highest_filled_state_shares": {"Si": 0.0, "O": 0.94, "Hf": 0.04, "Zr": 0.0, "Bi": 0.01}, "lowest_empty_state_shares": {"Si": 0.03, "O": 0.47, "Hf": 0.02, "Zr": 0.09, "Bi": 0.39}, "threshold_shift_V": 0.036, "largest_force_left_eV_per_angstrom": 0.084, "dopants": {"Bi": {"effective_coordination_number": 3.62, "oxygen_bond_angstrom": 2.194, "share_of_its_oxygens_on_Si": 0.47, "share_of_its_oxygens_on_Hf": 0.47}, "Zr": {"effective_coordination_number": 5.07, "oxygen_bond_angstrom": 2.048, "share_of_its_oxygens_on_Si": 0.65, "share_of_its_oxygens_on_Hf": 0.4}}, "Si_O_Si_bridges": 37, "oxygens_on_one_Si": 23, "O_O_bonds": 0}, "structure_from_the_learned_potentials": {"cell_angstrom": [10.5, 10.5, 30.0], "elements": "Si O O Si Si O O O O Si O O O Si O Si O Si O O O O Si O Si Si Si Si O O Si O O O Si Si Si Si O O O O Si O O O Si O O O O O O O O Si O O O O O O O O O Si O Si O Si O Si O O O Hf O O Hf O Hf Hf Hf O O Hf Hf O Hf O O O Hf O Hf O O O O O Hf Hf O O Hf O Hf O O O O O O Hf Hf O O Hf O O O O O Hf O Hf O O O Hf O Hf O O O Hf Hf O O Hf O O O O O O O O Zr Bi Zr O O Bi Zr O O O O O O Bi O O Bi Zr", "tags": "0111101011101010110111000111001100110100100001010011111111011110001000012122112121212112222112111121222122111121111221221211222222122112121121211111111111111111111111", "positions_angstrom": [[6.169, 8.598, 8.747], [9.251, 9.799, 14.304], [9.894, 3.054, 10.181], [8.359, 9.556, 10.286], [5.522, 5.42, 11.023], [3.147, 6.063, 6.988], [1.414, 4.782, 11.001], [7.966, 6.501, 6.244], [5.58, 8.274, 10.256], [10.113, 9.813, 15.693], [4.959, 6.525, 16.098], [3.481, 0.656, 8.407], [6.964, 6.096, 10.395], [1.668, 5.991, 7.678], [7.166, 10.046, 11.277], [1.436, 3.488, 6.378], [2.799, 4.296, 18.257], [3.836, 2.623, 13.794], [7.749, 8.847, 8.938], [5.159, 3.748, 16.665], [5.005, 1.295, 10.406], [4.612, 9.512, 12.3], [9.06, 3.06, 6.724], [9.16, 4.525, 7.369], [2.323, 1.757, 8.595], [10.338, 4.31, 11.166], [10.394, 2.21, 17.018], [2.359, 6.097, 10.627], [2.502, 4.258, 5.365], [5.231, 5.897, 5.588], [8.544, 6.688, 10.064], [9.434, 5.574, 10.767], [0.892, 1.212, 9.117], [1.892, 6.64, 9.158], [5.994, 8.989, 11.711], [5.684, 7.517, 17.16], [6.396, 6.218, 6.731], [2.302, 4.795, 19.735], [6.425, 4.864, 7.669], [9.197, 1.808, 7.758], [7.009, 6.804, 17.808], [5.918, 7.503, 7.587], [6.14, 3.351, 7.092], [2.119, 2.193, 7.043], [5.834, 2.175, 8.161], [3.05, 2.845, 9.619], [3.899, 4.96, 6.015], [4.83, 1.252, 16.782], [10.445, 3.09, 5.784], [4.702, 3.563, 6.343], [2.909, 8.173, 14.543], [3.624, 2.749, 12.197], [3.999, 5.874, 10.579], [3.206, 3.915, 14.63], [2.1, 7.261, 11.691], [4.272, 2.719, 10.721], [5.453, 3.845, 10.604], [9.179, 0.398, 9.955], [7.493, 2.953, 6.209], [4.688, 7.889, 18.418], [5.649, 5.579, 12.663], [8.918, 8.097, 10.876], [5.378, 2.779, 14.225], [9.209, 6.753, 8.575], [0.376, 6.528, 6.757], [5.028, 0.92, 8.826], [3.104, 1.302, 14.37], [9.854, 1.72, 9.24], [5.696, 10.062, 8.326], [9.309, 6.097, 7.127], [1.32, 4.409, 7.738], [1.58, 0.79, 13.953], [7.39, 10.102, 22.817], [9.178, 8.789, 21.081], [2.136, 2.367, 24.582], [5.64, 3.738, 23.107], [9.858, 4.148, 12.708], [1.074, 10.406, 15.185], [3.892, 6.322, 24.21], [1.948, 0.872, 20.865], [2.14, 3.737, 23.11], [5.261, 10.284, 18.199], [9.139, 8.989, 23.11], [0.204, 8.295, 16.176], [5.643, 5.177, 24.633], [7.218, 2.363, 20.461], [0.166, 7.541, 20.331], [7.388, 7.577, 22.626], [0.392, 6.324, 24.21], [0.387, 7.576, 22.625], [9.14, 7.618, 24.583], [5.76, 8.795, 21.121], [9.391, 4.648, 19.277], [5.642, 10.427, 24.633], [3.764, 1.718, 20.581], [0.145, 0.056, 19.305], [9.264, 3.359, 20.97], [0.81, 5.464, 19.852], [2.137, 7.617, 24.585], [5.933, 6.466, 20.477], [2.139, 8.988, 23.111], [7.392, 6.323, 24.209], [3.885, 7.576, 22.626], [8.045, 7.231, 15.11], [0.39, 1.074, 24.208], [0.39, 10.101, 22.819], [0.075, 1.697, 20.526], [10.334, 2.706, 18.618], [8.627, 0.961, 20.262], [2.338, 3.511, 20.786], [0.386, 2.325, 22.623], [9.388, 2.958, 15.985], [10.029, 0.608, 16.921], [6.514, 2.075, 16.055], [7.471, 7.837, 20.352], [9.14, 10.427, 24.633], [3.883, 2.325, 22.624], [3.316, 2.726, 17.058], [0.392, 4.853, 22.82], [2.141, 10.426, 24.634], [5.913, 8.983, 16.472], [5.637, 2.368, 24.579], [2.111, 8.566, 20.971], [4.128, 7.827, 20.49], [2.143, 5.175, 24.635], [3.89, 1.074, 24.208], [9.137, 2.368, 24.579], [3.89, 4.852, 22.82], [5.638, 7.618, 24.581], [9.14, 3.739, 23.107], [3.987, 9.98, 19.848], [7.391, 1.075, 24.206], [3.889, 10.101, 22.82], [8.561, 9.334, 16.565], [1.317, 8.071, 18.757], [5.639, 8.989, 23.109], [2.048, 9.904, 19.196], [7.386, 2.328, 22.623], [5.649, 1.288, 19.751], [8.7, 10.26, 18.48], [9.141, 5.177, 24.633], [9.203, 8.179, 18.774], [7.391, 4.854, 22.817], [8.912, 6.243, 20.357], [5.443, 3.494, 20.946], [3.072, 1.669, 18.687], [0.696, 2.086, 13.627], [6.952, 9.386, 19.027], [7.371, 9.294, 14.751], [0.386, 3.859, 14.573], [8.948, 7.205, 16.955], [6.823, 0.659, 14.799], [9.701, 5.481, 17.5], [2.357, 7.852, 16.573], [2.833, 8.762, 12.75], [7.301, 1.109, 17.648], [6.708, 8.194, 12.982], [2.987, 9.719, 17.392], [1.701, 10.355, 12.645], [1.391, 2.534, 16.462], [7.121, 4.704, 14.819], [7.801, 6.057, 13.326], [3.379, 5.927, 20.149], [7.48, 3.867, 19.12], [5.478, 4.926, 19.2], [5.179, 4.871, 14.947]]}, "structure_after_r2SCAN": {"cell_angstrom": [10.5, 10.5, 30.0], "elements": "Si O O Si Si O O O O Si O O O Si O Si O Si O O O O Si O Si Si Si Si O O Si O O O Si Si Si Si O O O O Si O O O Si O O O O O O O O Si O O O O O O O O O Si O Si O Si O Si O O O Hf O O Hf O Hf Hf Hf O O Hf Hf O Hf O O O Hf O Hf O O O O O Hf Hf O O Hf O Hf O O O O O O Hf Hf O O Hf O O O O O Hf O Hf O O O Hf O Hf O O O Hf Hf O O Hf O O O O O O O O Zr Bi Zr O O Bi Zr O O O O O O Bi O O Bi Zr", "tags": "0111101011101010110111000111001100110100100001010011111111011110001000012122112121212112222112111121222122111121111221221211222222122112121121211111111111111111111111", "positions_angstrom": [[6.169, 8.598, 8.747], [9.352, 9.616, 14.057], [9.882, 3.055, 10.173], [8.37, 9.553, 10.28], [5.547, 5.404, 10.995], [3.147, 6.063, 6.988], [1.434, 4.738, 10.972], [7.966, 6.501, 6.244], [5.566, 8.252, 10.227], [10.223, 9.675, 15.442], [5.12, 6.396, 15.9], [3.481, 0.656, 8.407], [6.981, 6.097, 10.375], [1.668, 5.991, 7.678], [7.156, 10.045, 11.237], [1.436, 3.488, 6.378], [2.931, 4.13, 18.007], [3.947, 2.51, 13.668], [7.749, 8.847, 8.938], [5.341, 3.61, 16.501], [5.006, 1.307, 10.397], [4.611, 9.561, 12.207], [9.06, 3.06, 6.724], [9.16, 4.525, 7.369], [2.323, 1.757, 8.595], [10.357, 4.302, 11.144], [10.546, 2.033, 16.809], [2.366, 6.064, 10.614], [2.502, 4.258, 5.365], [5.231, 5.897, 5.588], [8.557, 6.695, 10.065], [9.46, 5.578, 10.754], [0.892, 1.212, 9.117], [1.892, 6.64, 9.158], [5.987, 8.983, 11.668], [5.841, 7.394, 16.956], [6.396, 6.218, 6.731], [2.426, 4.625, 19.481], [6.425, 4.864, 7.669], [9.197, 1.808, 7.758], [7.172, 6.718, 17.624], [5.918, 7.503, 7.587], [6.14, 3.351, 7.092], [2.119, 2.193, 7.043], [5.834, 2.175, 8.161], [3.067, 2.874, 9.563], [3.899, 4.96, 6.015], [5.044, 1.132, 16.574], [10.445, 3.09, 5.784], [4.702, 3.563, 6.343], [3.02, 8.16, 14.39], [3.638, 2.824, 12.119], [4.011, 5.867, 10.598], [3.361, 3.75, 14.623], [2.068, 7.202, 11.686], [4.293, 2.748, 10.654], [5.482, 3.853, 10.503], [9.186, 0.397, 9.951], [7.493, 2.953, 6.209], [4.814, 7.748, 18.186], [5.696, 5.454, 12.641], [8.944, 8.103, 10.864], [5.499, 2.636, 14.034], [9.209, 6.753, 8.575], [0.376, 6.528, 6.757], [5.028, 0.92, 8.826], [3.201, 1.173, 14.172], [9.854, 1.72, 9.24], [5.696, 10.062, 8.326], [9.309, 6.097, 7.127], [1.32, 4.409, 7.738], [1.653, 0.767, 13.709], [7.521, 9.922, 22.561], [9.298, 8.612, 20.825], [2.267, 2.186, 24.326], [5.771, 3.558, 22.851], [9.868, 4.162, 12.697], [1.14, 10.334, 14.895], [4.023, 6.142, 23.954], [2.094, 0.698, 20.63], [2.27, 3.556, 22.853], [5.374, 10.15, 17.973], [9.27, 8.808, 22.854], [0.35, 8.169, 15.919], [5.773, 4.996, 24.377], [7.371, 2.2, 20.184], [0.299, 7.37, 20.092], [7.519, 7.396, 22.369], [0.523, 6.143, 23.954], [0.518, 7.395, 22.369], [9.27, 7.438, 24.327], [5.889, 8.634, 20.856], [9.519, 4.492, 19.014], [5.772, 10.246, 24.376], [3.909, 1.532, 20.338], [0.293, -0.07, 19.069], [9.4, 3.217, 20.707], [0.94, 5.302, 19.593], [2.268, 7.436, 24.329], [6.05, 6.303, 20.237], [2.27, 8.807, 22.855], [7.522, 6.143, 23.953], [4.015, 7.395, 22.37], [8.168, 7.074, 14.918], [0.521, 0.894, 23.951], [0.52, 9.921, 22.563], [0.235, 1.555, 20.296], [10.467, 2.552, 18.386], [8.786, 0.805, 20.067], [2.437, 3.338, 20.525], [0.517, 2.145, 22.367], [9.53, 2.792, 15.786], [10.196, 0.44, 16.704], [6.753, 2.014, 15.863], [7.591, 7.676, 20.07], [9.27, 10.246, 24.377], [4.014, 2.145, 22.368], [3.498, 2.577, 16.805], [0.522, 4.672, 22.564], [2.271, 10.245, 24.378], [6.052, 8.856, 16.258], [5.768, 2.188, 24.322], [2.235, 8.394, 20.719], [4.257, 7.658, 20.253], [2.273, 4.995, 24.378], [4.021, 0.894, 23.952], [9.268, 2.188, 24.323], [4.021, 4.671, 22.563], [5.768, 7.437, 24.325], [9.271, 3.559, 22.851], [4.11, 9.827, 19.612], [7.521, 0.894, 23.95], [4.02, 9.921, 22.564], [8.696, 9.211, 16.338], [1.448, 7.912, 18.51], [5.77, 8.809, 22.852], [2.171, 9.748, 18.964], [7.516, 2.147, 22.366], [5.8, 1.105, 19.52], [8.849, 10.138, 18.265], [9.272, 4.996, 24.377], [9.362, 8.052, 18.533], [7.522, 4.674, 22.561], [9.041, 6.088, 20.077], [5.583, 3.317, 20.685], [3.236, 1.516, 18.443], [0.851, 2.125, 13.42], [7.089, 9.266, 18.767], [7.466, 9.186, 14.553], [0.521, 3.808, 14.516], [9.12, 7.086, 16.742], [7.04, 0.576, 14.63], [9.85, 5.335, 17.229], [2.494, 7.706, 16.377], [2.847, 8.766, 12.616], [7.557, 1.088, 17.47], [6.682, 8.134, 12.876], [3.109, 9.583, 17.154], [1.746, 10.38, 12.37], [1.527, 2.39, 16.242], [7.278, 4.442, 14.729], [7.951, 5.812, 13.236], [3.502, 5.756, 19.902], [7.612, 3.739, 18.86], [5.591, 4.751, 18.971], [5.323, 4.733, 14.778]]}, "run_times": ["melt and quench of 2 cells with the learned potential PET-MAD, 64 runs (166 atoms): 2,964 to 5,564 s each on 4 vCPUs (AMD EPYC).", "r²SCAN relaxation, 128 runs (166 atoms): 110 to 725 s each on 16 vCPUs (AMD EPYC, Intel Xeon).", "HSE06 single point, 4 runs (166 atoms): 494 to 808 s each on 16 vCPUs (AMD EPYC, Intel Xeon)."]}